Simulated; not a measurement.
{"formula": "MgCdGe2P4", "space_group": "I-4", "property": "lattice thermal conductivity", "of": {"temperature_K": 300}, "method": {"name": "the phonons' Boltzmann equation with three-phonon, four-phonon and isotope scattering, and wave-like tunnelling between branches, on forces from r²SCAN", "program": "The DFT code, phono3py 4.13 and FourPhonon 1.3, with our own scripts for the force constants", "known_error": "In our test of r²SCAN near 300 K on 44 crystals that are bonded in three dimensions, it lay typically 13% above single crystals' measured values and 50% above polycrystals', and one in ten was off by a factor of 2."}, "notes": ["Mg and Cd are ordered here on sites with like surroundings, over which a real sample may mix them at random. The conductivity is the ordered model's. Scattering by disorder is left out, so the disordered alloy's may be several times lower, above all where it mixes unlike masses.", "The conductivity is a mean over directions, for the perfect lattice as it is at 0 K, whether or not that survives to this temperature.", "The force constants were fitted to the forces in 178 randomly displaced supercells, with Born charges found by perturbation theory with r²SCAN.", "The strongest bonds set the cubic forces' share, which says little of a loosely held atom.", "The carriers' medians are weighted by the heat that each mode carries, and that of the free path needn't be the product of the other two. These medians follow whichever modes still carry the heat, so more scattering can raise them.", "Branches are counted from the lowest at each wavevector.", "The phonons' mesh has 1,210 wavevectors, and a listed mode's share of the heat is that of all its equivalent wavevectors together. The modes nearest Γ also stand for the longer waves that the mesh misses, so their shares, and those of the lowest frequencies, depend on the mesh.", "Tunnelling between branches is in the conductivity, and is left out of the shares of the heat and of the medians.", "The grains' walls are taken to scatter every phonon. The values by axis within one grain have the bulk crystal's tunnelling.", "An element's sites are numbered in the order in which the structure lists them.", "Wavevectors q are in the reciprocal axes of the conventional cell.", "The remaining notes are on the crystal's structure and ground state.", "The gap in r²SCAN is typically 20 to 30% too narrow, by our tests."], "structure": {"cell": {"a": 5.76, "c": 10.725}, "sites": [["Mg", "2a", 0, 0, 0], ["Cd", "2c", 0, 0.5, 0.25], ["Ge", "2b", 0, 0, 0.5], ["Ge", "2d", 0, 0.5, 0.75], ["P", "8g", 0.218, 0.2529, 0.6233]], "relaxed_in": "r²SCAN", "starting_structure": "a calculated one from the Open Quantum Materials Database"}, "values": {"conductivity_W_per_m_K": 14, "conductivity_by_axis_W_per_m_K": {"a": 14, "b": 14, "c": 13}, "isotopically_pure_conductivity_W_per_m_K": 14, "conductivity_in_100_nm_grains_W_per_m_K": 5.0, "conductivity_by_axis_within_one_100_nm_grain_W_per_m_K": {"a": 5.2, "b": 5.2, "c": 4.5}, "frequency_below_which_heat_is_carried_in_100_nm_grains_cm-1": {"50%": 63, "90%": 164}, "percent_of_heat_by_the_lowest_three_branches_in_100_nm_grains": 58, "lattice_thermal_diffusivity_mm2_per_s": 8.3, "isochoric_heat_capacity_MJ_per_m3_K": 1.64, "heat_carriers": {"median_free_path_nm": 290, "median_speed_km_per_s": 2.7, "median_lifetime_ps": 85, "percent_of_heat_capacity_that_carries_half_the_heat": 0.52}, "frequency_below_which_heat_is_carried_cm-1": {"50%": 41, "90%": 116}, "percent_of_heat_by_frequency_cm-1": {"0 to 20": 13, "20 to 40": 34, "40 to 60": 29, "60 to 80": 7, "80 to 100": 4, "100 to 120": 4, "120 to 140": 4, "140 to 160": 2, "over 160": 4}, "percent_of_heat_by_branch": {"1": 33, "2": 31, "3": 19, "4": 2, "5": 2, "6": 3, "7 to 24": 10}, "modes_that_carry_the_most_heat": [{"branch": 3, "at": "q = (1/11, 0, 0)", "equivalent_wavevectors": 4, "frequency_cm-1": 28, "speed_km_per_s": 5.2, "lifetime_ps": 180, "percent_of_heat": 4.8}, {"branch": 3, "at": "q = (1/11, 0, 1/5)", "equivalent_wavevectors": 8, "frequency_cm-1": 45, "speed_km_per_s": 5.0, "lifetime_ps": 83, "percent_of_heat": 4.0}, {"branch": 2, "at": "q = (1/11, 0, 0)", "equivalent_wavevectors": 4, "frequency_cm-1": 19, "speed_km_per_s": 3.5, "lifetime_ps": 330, "percent_of_heat": 3.9}, {"branch": 1, "at": "q = (1/11, 0, 0)", "equivalent_wavevectors": 4, "frequency_cm-1": 17, "speed_km_per_s": 3.2, "lifetime_ps": 370, "percent_of_heat": 3.7}, {"branch": 1, "at": "q = (1/11, 0, 1/5)", "equivalent_wavevectors": 8, "frequency_cm-1": 19, "speed_km_per_s": 2.4, "lifetime_ps": 330, "percent_of_heat": 3.5}, {"branch": 2, "at": "q = (1/11, 0, 1/5)", "equivalent_wavevectors": 8, "frequency_cm-1": 29, "speed_km_per_s": 3.4, "lifetime_ps": 160, "percent_of_heat": 3.5}, {"branch": 2, "at": "q = (1/11, 1/11, 0)", "equivalent_wavevectors": 4, "frequency_cm-1": 27, "speed_km_per_s": 3.5, "lifetime_ps": 220, "percent_of_heat": 2.3}, {"branch": 3, "at": "q = (1/11, 1/11, 1/5)", "equivalent_wavevectors": 8, "frequency_cm-1": 56, "speed_km_per_s": 4.8, "lifetime_ps": 59, "percent_of_heat": 2.2}], "heat_capacity_weighted_anharmonic_linewidth_percent_of_frequency": 0.73, "cubic_forces_at_classical_thermal_displacements_percent_of_harmonic": 17, "four_phonon_percent_of_heat_carrying_phonons_scattering": 9, "tunnelling_percent_of_conductivity": 1}, "ground_state": {"method": "r²SCAN", "program": "dft", "energy_above_hull_meV_per_atom": 0, "magnetic_order": "none"}, "notes_on_the_results": {"notes": ["The conductivity would be 10% higher without four-phonon scattering, and 1% lower in the relaxation-time approximation.", "Our own correction for the longest sound waves, which phono3py's mesh samples poorly, gives 15% of the conductivity.", "By the fitted force constants, the lowest optical mode at Γ is 83 cm⁻¹, moving the atoms mostly perpendicular to c, with 48% of its kinetic energy on Cd, 24% on P, 18% on Ge (18% on Ge1) and 10% on Mg; and the lowest mode of the waves that double the cell, at q = (1/2, 1/2, 0), is 60 cm⁻¹, moving the atoms mostly perpendicular to c, with 68% of its kinetic energy on Cd, 18% on P and 15% on Ge (15% on Ge2).", "A separate calculation of its harmonic spectrum, by frozen waves, found no imaginary mode at its own wavevectors."]}, "run_times": {"this_property": ["Drawing of randomly displaced supercells: 1 s on 4 vCPUs (AMD EPYC).", "r²SCAN single point, 64 runs: from 5 s (40 atoms, 9 k-points) to 14 s (40 atoms, 12 k-points) on 16 vCPUs (AMD EPYC), summing to 9.8 min.", "r²SCAN single point, 118 runs: from 12 s (24 atoms, 9 k-points) to 29 s (32 atoms, 12 k-points) on 4 vCPUs (AMD EPYC), summing to 40 min.", "r²SCAN DFPT permittivity and Born charges with their ground state (8 atoms, 5×5×5 k-mesh, further k-points of its own for the field's response): 33 s on 16 vCPUs (AMD EPYC).", "phono3py and FourPhonon, phonon Boltzmann transport with three-phonon scattering and randomly sampled four-phonon processes, after a fit of force constants to given forces (8 atoms, 1,210 three-phonon q-points): 2.3 min on 16 vCPUs (Intel Xeon).", "Together these used 6.0 vCPU-hours."]}}